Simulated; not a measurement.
{"material": "amorphous Hf₂Ta₂O₉ on monolayer MoS₂", "family": "amorphous insulators on monolayer channels", "design": {"channel": "MoS2", "host": "Ta", "guest": "Hf", "share": 0.5, "nitrogen": 0}, "what": "one cell of amorphous Hf₂Ta₂O₉", "formula": "Hf16Ta16O72", "method": "Quenched from the melt with the learned potential PET-MAD, which also gave the vibrations, and relaxed with its cell in r²SCAN (our DFT code). The gap with vibrations is from one snapshot, so its difference from the gap at rest is noisy. A gap is at Γ. It passes over one filled level for every 20 anions, and up to as many empty ones that are spread over fewer than ten atoms. The optical permittivity is from r²SCAN in VASP.", "check_against_measurements": {"summary": "This method failed its check, against 20 barriers for holes by photoemission on MoS₂ and WS₂ of one or more layers. A change of insulator was 1.31 eV off (root mean square), where 0.5 was allowed and predicting no change gives 1.28. The values were 1.0 eV off, and the worst, one each of TiO₂ and ZnO, 2.5 eV. Three changes of channel on silica were 0.95 eV off, against 0.57. Six conduction edges by internal photoemission were from 0.4 eV too low to 1.4 eV too high. These figures are from before hydrogen was tethered to the anions in the melt. The channel's gap, which the barrier for electrons subtracts, is unchecked, as are the density, the permittivity and the bonds.", "properties": {}}, "caveats": ["By our own rule, a cell is partly crystallised if its cations' strongest Bragg peak is over half a perfect crystal's. Glassy ones have 0.15 to 0.4 of it, and some lie between.", "The hybrid's gaps of these glasses can miss those of real films by about 2 eV either way. Silica's is 9.9 eV against a measured 8.9 (Afanas'ev and Stesmans, 2000)."], "quench_ps": 14.1, "partly_crystallised": false, "density_g_cm3": 7.353, "optical_permittivity_zz": 3.821, "gap_ev": {"r2scan": 4.418, "hse06": 5.244, "dielectric_dependent_pbe0": 6.125, "dielectric_dependent_pbe0_with_vibrations": 6.097}, "cations": {"Hf": {"anions_around": 6.125, "median_bond_angstrom": 2.102}, "Ta": {"anions_around": 5.438, "median_bond_angstrom": 1.924}}, "largest_force_left_ev_angstrom": 0.041, "structure_from_learned_potential": {"lattice_angstrom": [[11.575, 0.0, 0.0], [0.0, 11.575, 0.0], [0.0, 0.0, 11.575]], "sites_fractional": [["O", 0.0921, 0.4952, 0.9136], ["O", 0.2922, 0.4377, 0.7271], ["O", 0.6441, 0.2275, 0.2706], ["O", 0.8196, 0.215, 0.1286], ["O", 0.1798, 0.7347, 0.5621], ["O", 0.611, 0.3462, 0.0773], ["O", 0.6353, 0.8788, 0.6198], ["O", 0.3983, 0.0621, 0.5791], ["Ta", 0.0389, 0.8154, 0.5751], ["O", 0.4851, 0.165, 0.1271], ["Ta", 0.0105, 0.6005, 0.8086], ["O", 0.5969, 0.2179, 0.6316], ["O", 0.083, 0.9608, 0.6103], ["Ta", 0.0015, 0.8023, 0.0726], ["Ta", 0.2234, 0.5469, 0.9928], ["O", 0.4364, 0.9528, 0.241], ["Hf", 0.5882, 0.719, 0.5705], ["O", 0.4868, 0.7629, 0.4361], ["O", 0.4176, 0.3921, 0.1935], ["O", 0.1982, 0.952, 0.8224], ["Hf", 0.8386, 0.2498, 0.3004], ["Hf", 0.9923, 0.1927, 0.4937], ["Ta", 0.0244, 0.6799, 0.3157], ["O", 0.1453, 0.2899, 0.5556], ["O", 0.2362, 0.3168, 0.3461], ["O", 0.2591, 0.5122, 0.4866], ["Hf", 0.2826, 0.8591, 0.1926], ["O", 0.388, 0.8763, 0.7591], ["O", 0.863, 0.5486, 0.7911], ["O", 0.0122, 0.229, 0.2698], ["Hf", 0.3143, 0.6897, 0.4641], ["O", 0.3329, 0.1192, 0.8911], ["O", 0.7264, 0.0639, 0.7037], ["O", 0.0052, 0.8095, 0.413], ["O", 0.2217, 0.1219, 0.6715], ["O", 0.2804, 0.8141, 0.356], ["Hf", 0.1732, 0.1829, 0.256], ["O", 0.5269, 0.4482, 0.7343], ["O", 0.5852, 0.0501, 0.4194], ["Hf", 0.2812, 0.469, 0.2916], ["O", 0.0767, 0.9283, 0.0124], ["O", 0.8658, 0.848, 0.5985], ["O", 0.2323, 0.7045, 0.0351], ["Ta", 0.284, 0.1764, 0.5128], ["Ta", 0.7972, 0.9179, 0.7235], ["Hf", 0.4005, 0.5665, 0.7712], ["Hf", 0.2905, 0.8057, 0.8861], ["O", 0.6175, 0.8154, 0.0285], ["O", 0.453, 0.7001, 0.8875], ["O", 0.1076, 0.8018, 0.2005], ["Ta", 0.5196, 0.6961, 0.2786], ["O", 0.0645, 0.5111, 0.6706], ["Ta", 0.7017, 0.8827, 0.1452], ["Ta", 0.6182, 0.7139, 0.8925], ["O", 0.6243, 0.653, 0.7333], ["O", 0.2441, 0.6436, 0.8235], ["O", 0.6935, 0.6324, 0.4749], ["O", 0.1686, 0.6076, 0.3215], ["O", 0.3182, 0.9142, 0.0176], ["O", 0.9778, 0.1654, 0.6622], ["O", 0.4233, 0.7433, 0.1663], ["O", 0.8606, 0.1223, 0.4125], ["Ta", 0.347, 0.0347, 0.7532], ["Hf", 0.4029, 0.2983, 0.041], ["O", 0.7234, 0.3171, 0.8189], ["O", 0.9369, 0.6741, 0.181], ["O", 0.6693, 0.5733, 0.9346], ["O", 0.6033, 0.5765, 0.2133], ["O", 0.9053, 0.3388, 0.4572], ["Hf", 0.7048, 0.4799, 0.7749], ["O", 0.5632, 0.4088, 0.4186], ["O", 0.0163, 0.7353, 0.7197], ["O", 0.5137, 0.063, 0.7636], ["O", 0.148, 0.1171, 0.4268], ["O", 0.7669, 0.4176, 0.2992], ["O", 0.7152, 0.4393, 0.6045], ["O", 0.6614, 0.7995, 0.2725], ["Ta", 0.6664, 0.1945, 0.0939], ["O", 0.9966, 0.7023, 0.9446], ["O", 0.368, 0.1442, 0.3636], ["Hf", 0.7986, 0.4911, 0.4528], ["O", 0.2503, 0.2222, 0.0883], ["Ta", 0.1899, 0.4356, 0.6078], ["O", 0.9378, 0.5839, 0.4173], ["O", 0.8563, 0.8809, 0.1033], ["O", 0.36, 0.4642, 0.9502], ["O", 0.9324, 0.9706, 0.7963], ["O", 0.5053, 0.26, 0.8963], ["Ta", 0.4998, 0.0872, 0.2845], ["Hf", 0.2073, 0.0567, 0.0013], ["Ta", 0.0638, 0.0653, 0.7554], ["Hf", 0.5795, 0.0431, 0.5889], ["O", 0.6841, 0.1124, 0.9487], ["Hf", 0.5396, 0.3664, 0.5786], ["O", 0.4229, 0.6457, 0.6156], ["O", 0.2048, 0.4772, 0.1353], ["O", 0.2056, 0.0252, 0.1828], ["O", 0.6549, 0.0318, 0.176], ["O", 0.0893, 0.1385, 0.8942], ["Hf", 0.5902, 0.4085, 0.2486], ["O", 0.7381, 0.8196, 0.8378], ["Ta", 0.6221, 0.1887, 0.8171], ["O", 0.4063, 0.5846, 0.341], ["O", 0.3748, 0.3046, 0.5535]]}, "structure_after_r2scan": {"lattice_angstrom": [[11.367, 0.2, 0.16], [0.2, 11.855, -0.181], [0.16, -0.181, 11.578]], "sites_fractional": [["O", 0.0865, 0.4883, 0.8972], ["O", 0.3028, 0.4576, 0.7137], ["O", 0.6397, 0.2273, 0.276], ["O", 0.8298, 0.1921, 0.1476], ["O", 0.1806, 0.7269, 0.5593], ["O", 0.6433, 0.3421, 0.0855], ["O", 0.6322, 0.8856, 0.6137], ["O", 0.4006, 0.0532, 0.5854], ["Ta", 0.0416, 0.8152, 0.5757], ["O", 0.4918, 0.1718, 0.125], ["Ta", 0.0082, 0.5964, 0.7925], ["O", 0.594, 0.2202, 0.6291], ["O", 0.092, 0.9523, 0.6231], ["Ta", 0.022, 0.784, 0.0665], ["Ta", 0.2098, 0.5414, 0.9834], ["O", 0.4354, 0.9666, 0.2394], ["Hf", 0.59, 0.727, 0.567], ["O", 0.4961, 0.7541, 0.4252], ["O", 0.4161, 0.3895, 0.1802], ["O", 0.2004, 0.9563, 0.8292], ["Hf", 0.8288, 0.2456, 0.3161], ["Hf", 0.9896, 0.1977, 0.5035], ["Ta", 0.0332, 0.6855, 0.3138], ["O", 0.1453, 0.2844, 0.568], ["O", 0.2159, 0.3348, 0.3323], ["O", 0.2724, 0.5083, 0.473], ["Hf", 0.2842, 0.8718, 0.2082], ["O", 0.3953, 0.8761, 0.7758], ["O", 0.8611, 0.5455, 0.7658], ["O", 0.008, 0.2167, 0.2991], ["Hf", 0.317, 0.6888, 0.4522], ["O", 0.3347, 0.1147, 0.9081], ["O", 0.7289, 0.0669, 0.7004], ["O", 0.0028, 0.8114, 0.4154], ["O", 0.2227, 0.1186, 0.6893], ["O", 0.2855, 0.828, 0.3691], ["Hf", 0.1754, 0.185, 0.2697], ["O", 0.523, 0.4526, 0.7319], ["O", 0.5839, 0.0548, 0.4151], ["Hf", 0.2802, 0.4724, 0.279], ["O", 0.0855, 0.9118, 0.0062], ["O", 0.8657, 0.8585, 0.5954], ["O", 0.1991, 0.7026, 0.0289], ["Ta", 0.2816, 0.166, 0.5317], ["Ta", 0.7933, 0.9203, 0.7249], ["Hf", 0.4053, 0.587, 0.7555], ["Hf", 0.2774, 0.8081, 0.8964], ["O", 0.6228, 0.8142, 0.028], ["O", 0.4434, 0.6995, 0.8975], ["O", 0.1113, 0.8093, 0.2083], ["Ta", 0.5261, 0.6934, 0.2663], ["O", 0.0784, 0.5129, 0.655], ["Ta", 0.7096, 0.8798, 0.1429], ["Ta", 0.6112, 0.7164, 0.8911], ["O", 0.6022, 0.6542, 0.7291], ["O", 0.2425, 0.6462, 0.8232], ["O", 0.7079, 0.6354, 0.4857], ["O", 0.1861, 0.6245, 0.3244], ["O", 0.3155, 0.9087, 0.0271], ["O", 0.978, 0.16, 0.6712], ["O", 0.4218, 0.749, 0.165], ["O", 0.8436, 0.1364, 0.44], ["Ta", 0.3542, 0.0305, 0.7649], ["Hf", 0.3877, 0.2864, 0.0347], ["O", 0.7243, 0.3214, 0.8061], ["O", 0.9587, 0.6654, 0.1742], ["O", 0.671, 0.5785, 0.9236], ["O", 0.6137, 0.5693, 0.2054], ["O", 0.9104, 0.3455, 0.471], ["Hf", 0.7005, 0.4795, 0.7667], ["O", 0.535, 0.4018, 0.4139], ["O", 0.0047, 0.7312, 0.7106], ["O", 0.5172, 0.0706, 0.765], ["O", 0.1519, 0.1152, 0.4398], ["O", 0.7614, 0.4128, 0.3141], ["O", 0.7052, 0.4383, 0.5934], ["O", 0.6662, 0.7952, 0.2649], ["Ta", 0.678, 0.1896, 0.096], ["O", 0.9881, 0.694, 0.9316], ["O", 0.3619, 0.1552, 0.3668], ["Hf", 0.8132, 0.493, 0.4552], ["O", 0.2389, 0.2169, 0.0969], ["Ta", 0.2084, 0.4301, 0.5932], ["O", 0.9505, 0.5831, 0.4066], ["O", 0.8671, 0.8641, 0.1019], ["O", 0.3429, 0.4458, 0.9552], ["O", 0.9265, 0.9691, 0.8028], ["O", 0.5063, 0.2622, 0.8974], ["Ta", 0.5005, 0.097, 0.2834], ["Hf", 0.1995, 0.0527, 0.0099], ["Ta", 0.059, 0.061, 0.7649], ["Hf", 0.5853, 0.0485, 0.5841], ["O", 0.6982, 0.1238, 0.9407], ["Hf", 0.5362, 0.3667, 0.5757], ["O", 0.4201, 0.6569, 0.6026], ["O", 0.1879, 0.4912, 0.1328], ["O", 0.197, 0.0277, 0.1892], ["O", 0.6588, 0.0292, 0.1723], ["O", 0.077, 0.1311, 0.9083], ["Hf", 0.5862, 0.4093, 0.2471], ["O", 0.7252, 0.8168, 0.8242], ["Ta", 0.6289, 0.1942, 0.8124], ["O", 0.4119, 0.5852, 0.3229], ["O", 0.3651, 0.2986, 0.5618]]}, "run_times": ["r²SCAN and HSE06 on the channel in our DFT code, 2 runs (3 to 12 atoms): 8 to 30 s each on 16 vCPUs (AMD EPYC, Intel Xeon).", "melt, quench and vibrations of the glass with PET-MAD, 6 runs (104 atoms): 1,534 to 1,599 s each on 4 vCPUs (AMD EPYC).", "r²SCAN relaxation of the glass in our DFT code, 6 runs (104 atoms): 231 to 659 s each on 16 vCPUs (AMD EPYC, Intel Xeon).", "levels of the glass in our DFT code, once with HSE06 and twice with dielectric-dependent PBE0, 6 runs (104 atoms): 315 to 992 s each on 16 vCPUs (AMD EPYC, Intel Xeon).", "melt and quench of the film with PET-MAD, 16 runs (116 atoms): 1,601 to 2,113 s each on 4 vCPUs (AMD EPYC).", "relaxation of the sheet on the film with PET-MAD and D3, 16 runs (152 atoms): 332 to 629 s each on 4 vCPUs (AMD EPYC).", "r²SCAN+rVV10 relaxation of the stack in our DFT code, 16 runs (152 atoms): 73 to 117 s each on 16 vCPUs (AMD EPYC)."]}